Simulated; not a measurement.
{"material": "amorphous SiO₂/largely crystalline HfO₂ with an oxide layer of 50% Lu and 50% Yb", "family": "dipole layers between amorphous silica and largely crystalline hafnia", "design": {"dopant": "Lu", "codopant": "Yb", "share": 50}, "added_cations_1e14_per_cm2": {"Lu": 3.63, "Yb": 3.63}, "method": "Learned potentials made this structure. NEP89 quenched the two films, and PET-MAD relaxed them, and then, with every mass set to 25 u, melted the middle of the stack at 5000 K, held it at 3200 K for 4.5 ps, cooled it to 1400 K in 9 ps and then to 100 K, and relaxed it. r²SCAN in VASP at 420 eV (PAW, Γ point, dipole correction) then relaxed it for up to 12 steps, towards 0.12 eV/Å. Atoms tagged 0 stayed where the potentials put them, and those tagged 2 moved as one body. A threshold shift is the vacuum step of a blank, which is the same stack with a layer of HfO₂, less this stack's. The learned potential is poor for open 4f shells, so it melted Lu in place of Yb, and only the DFT relaxation tells the two apart. There Yb is trivalent, with its 4f electrons held in the core, so their levels are left out of the gap. Our DFT code has no PAW file of Eu, Gd or Yb with 4f in the core, so VASP calculated these cells. The undoped ones are our DFT code's.", "check_against_measurements": "This method missed its check: for six elements, differences between mean shifts were 0.32 V off, where 0.25 was allowed and predicting no change gives 0.44. That supports a large change's direction, and not its size. The other quantities are unchecked. No measured shift was compared for Lu. No measured shift was compared for Yb.", "limits": "There is no silicon channel, gate metal or fixed charge, and the layer was put at the interface by hand. The potentials have no explicit long-range electrostatics. PET-MAD's energies favour large dipoles more than r²SCAN's do, so it probably exaggerates differences between layers. The slab's free faces can set its gap. The melt's height is fixed by an assumed volume for each oxide, which the added thickness mostly repeats.", "note": "This is one small glass. Its step scatters from glass to glass by 0.6 to 1.2 V, depending on the layer, so only the mean of many is a prediction. A state's shares are of its weight inside VASP's PAW spheres, and another division would give other shares.", "zero_of_the_shifts": "The blank only adds HfO₂ to HfO₂, which should shift nothing, yet its vacuum step lies 0.26 ± 0.05 V from that of the stack with no layer, for an unknown cause. So the zero of these shifts is unsure by about that much, and those from the blank were mostly more negative than the measured ones.", "threshold_shift_of_all_cells_V": {"mean": -0.288, "standard_error": 0.083, "cells": 128, "mean_from_the_stack_with_no_layer": -0.023}, "r2SCAN": {"vacuum_step_hafnia_less_silica_eV": -0.281, "slab_gap_eV": 3.784, "highest_filled_state_shares": {"O": 0.94, "Si": 0.0, "Hf": 0.06, "Lu": 0.0, "Yb": 0.0}, "lowest_empty_state_shares": {"O": 0.33, "Si": 0.08, "Hf": 0.33, "Lu": 0.05, "Yb": 0.21}, "threshold_shift_V": -1.577, "largest_force_left_eV_per_angstrom": 1.331, "dopants": {"Lu": {"effective_coordination_number": 5.21, "oxygen_bond_angstrom": 2.183, "share_of_its_oxygens_on_Si": 0.61, "share_of_its_oxygens_on_Hf": 0.5}, "Yb": {"effective_coordination_number": 4.65, "oxygen_bond_angstrom": 2.156, "share_of_its_oxygens_on_Si": 0.69, "share_of_its_oxygens_on_Hf": 0.38}}, "Si_O_Si_bridges": 38, "oxygens_on_one_Si": 20, "O_O_bonds": 0}, "structure_from_the_learned_potentials": {"cell_angstrom": [10.5, 10.5, 29.0], "elements": "O O Si O Si O O O O O Si Si O O O O O O O Si O O Si O O O O O Si O O O O Si O Si O Si O O Si O O O Si O O O Si O Si Si Si Si Si O O O O O O O O O Si Si Si Si O Si O Si Hf O O O Hf Hf O O O O O O Hf Hf O O O O O O O O O O O O O O O Hf Hf O O Hf Hf O O Hf Hf O O O Hf O O Hf Hf Hf O Hf O O O O O Hf O O Hf Hf O Hf O O O O Hf Hf O O Hf Hf Lu Yb O Yb O Lu O O O Lu O Lu O O Yb O O O O Yb", "tags": "00010011011110000011101100110101000001010110010010111111110011111000000011221221212122212111122122222211211112222122112211212112221121111212111211111111111111111111", "positions_angstrom": [[3.497, 2.172, 6.241], [4.709, 10.22, 8.568], [0.591, 2.062, 8.602], [7.553, 2.613, 9.346], [2.102, 1.363, 6.251], [1.678, 7.81, 5.143], [0.778, 1.989, 10.202], [4.277, 5.022, 12.745], [9.574, 1.588, 8.259], [8.655, 0.318, 10.361], [7.02, 4.07, 9.692], [8.154, 5.148, 14.166], [5.752, 3.923, 10.702], [1.025, 2.388, 5.585], [9.637, 4.157, 6.334], [4.038, 8.484, 5.795], [7.383, 0.137, 8.21], [5.687, 0.768, 6.401], [2.739, 8.329, 12.566], [5.057, 5.203, 11.386], [6.251, 6.242, 11.802], [10.448, 8.305, 8.876], [4.62, 1.05, 9.598], [8.107, 5.012, 10.468], [1.365, 6.654, 7.523], [8.922, 6.267, 7.954], [0.924, 2.524, 19.944], [2.316, 7.798, 9.799], [2.509, 8.99, 5.901], [4.306, 10.445, 12.523], [2.26, 10.498, 5.376], [1.855, 2.521, 12.488], [4.19, 7.248, 8.171], [8.236, 1.189, 9.078], [9.948, 6.637, 5.608], [6.011, 10.142, 7.542], [7.526, 5.428, 5.914], [3.864, 7.366, 9.766], [5.747, 3.474, 6.315], [5.64, 2.084, 13.313], [4.978, 2.168, 6.855], [8.769, 6.1, 15.311], [1.121, 9.211, 14.379], [4.911, 2.234, 8.498], [9.001, 5.64, 6.462], [5.28, 8.297, 13.428], [5.216, 6.1, 6.275], [1.629, 1.094, 7.799], [1.345, 9.146, 12.753], [0.963, 3.523, 7.962], [1.89, 1.45, 11.272], [7.837, 6.295, 11.436], [3.332, 9.942, 16.367], [2.75, 6.981, 16.16], [4.266, 8.843, 12.319], [4.07, 5.864, 10.298], [4.648, 8.381, 10.776], [3.408, 9.74, 17.986], [6.573, 4.87, 8.368], [2.074, 9.091, 7.453], [6.949, 10.338, 12.964], [5.778, 0.978, 10.74], [0.004, 8.293, 12.41], [9.395, 5.384, 17.59], [5.717, 0.792, 12.399], [6.244, 4.941, 6.761], [4.938, 7.596, 6.803], [1.471, 7.997, 8.449], [6.199, 8.6, 7.075], [1.042, 6.544, 5.924], [1.518, 5.007, 5.64], [0.704, 3.779, 6.36], [10.201, 9.348, 19.39], [6.884, 6.145, 18.199], [6.365, 6.373, 22.042], [9.865, 3.85, 21.852], [7.906, 4.23, 18.138], [8.115, 5.257, 22.334], [8.11, 9.137, 23.788], [4.356, 0.064, 20.179], [6.365, 3.848, 21.85], [8.247, 4.096, 20.089], [2.864, 6.372, 22.044], [1.269, 10.255, 20.212], [4.614, 5.258, 22.334], [1.113, 0.01, 22.32], [8.118, 6.698, 23.854], [8.794, 0.363, 19.905], [9.864, 1.129, 22.034], [10.063, 10.284, 17.574], [9.453, 7.657, 18.546], [0.633, 4.931, 13.855], [4.493, 7.724, 19.901], [4.612, 9.138, 23.792], [4.614, 6.697, 23.857], [7.823, 0.896, 15.795], [6.362, 9.101, 21.838], [4.612, 3.884, 23.803], [9.864, 6.375, 22.032], [4.612, 1.442, 23.849], [9.865, 9.104, 21.836], [6.365, 7.847, 23.425], [0.565, 6.163, 18.349], [4.807, 0.163, 16.2], [2.864, 9.098, 21.838], [8.095, 7.364, 16.963], [9.518, 2.455, 20.185], [1.186, 5.325, 20.134], [1.138, 6.912, 16.385], [1.113, 5.258, 22.333], [9.865, 7.845, 23.419], [1.115, 3.884, 23.805], [1.114, 1.441, 23.851], [4.303, 4.812, 19.921], [2.864, 7.847, 23.425], [2.863, 1.124, 22.033], [9.069, 2.487, 18.203], [8.093, 0.644, 17.804], [9.864, 2.591, 23.432], [6.364, 2.59, 23.43], [2.052, 0.407, 16.161], [4.67, 0.884, 18.449], [8.113, 3.884, 23.806], [2.96, 3.13, 15.388], [2.862, 3.848, 21.849], [3.189, 6.065, 14.916], [1.369, 7.939, 19.099], [4.612, 0.008, 22.318], [1.109, 6.696, 23.854], [6.364, 1.125, 22.036], [10.37, 10.42, 15.444], [2.443, 3.779, 19.692], [8.114, 1.442, 23.853], [1.851, 2.54, 16.758], [3.291, 2.311, 18.346], [8.162, 7.746, 10.822], [7.378, 9.255, 17.432], [1.113, 9.136, 23.791], [4.968, 6.259, 18.808], [8.114, 0.011, 22.319], [6.584, 4.896, 14.304], [8.625, 6.053, 12.849], [2.953, 8.97, 19.814], [2.864, 2.59, 23.428], [2.609, 4.269, 13.723], [8.533, 8.063, 8.766], [6.626, 3.572, 16.823], [6.63, 9.568, 15.222], [3.54, 6.501, 17.477], [6.8, 2.685, 14.97], [9.078, 8.736, 15.326], [0.206, 2.048, 15.67], [9.787, 0.628, 13.593], [10.447, 2.718, 13.719], [1.406, 10.499, 11.851], [10.483, 7.011, 14.35], [6.483, 1.431, 18.623], [1.602, 4.304, 17.82], [5.21, 6.454, 14.342], [8.597, 3.589, 14.083], [3.221, 1.271, 10.354], [6.411, 7.504, 15.765], [3.298, 8.466, 15.727], [8.851, 9.8, 12.119]]}, "structure_after_r2SCAN": {"cell_angstrom": [10.5, 10.5, 29.0], "elements": "O O Si O Si O O O O O Si Si O O O O O O O Si O O Si O O O O O Si O O O O Si O Si O Si O O Si O O O Si O O O Si O Si Si Si Si Si O O O O O O O O O Si Si Si Si O Si O Si Hf O O O Hf Hf O O O O O O Hf Hf O O O O O O O O O O O O O O O Hf Hf O O Hf Hf O O Hf Hf O O O Hf O O Hf Hf Hf O Hf O O O O O Hf O O Hf Hf O Hf O O O O Hf Hf O O Hf Hf Lu Yb O Yb O Lu O O O Lu O Lu O O Yb O O O O Yb", "tags": "00010011011110000011101100110101000001010110010010111111110011111000000011221221212122212111122122222211211112222122112211212112221121111212111211111111111111111111", "positions_angstrom": [[3.497, 2.172, 6.241], [4.709, 10.22, 8.568], [0.591, 2.062, 8.602], [7.54, 2.597, 9.312], [2.102, 1.363, 6.251], [1.678, 7.81, 5.143], [0.751, 1.888, 10.192], [4.157, 4.859, 12.643], [9.574, 1.588, 8.259], [8.624, 0.276, 10.359], [6.981, 4.027, 9.675], [8.033, 4.969, 14.232], [5.684, 3.853, 10.63], [1.025, 2.388, 5.585], [9.637, 4.157, 6.334], [4.038, 8.484, 5.795], [7.383, 0.137, 8.21], [5.687, 0.768, 6.401], [2.804, 8.173, 12.527], [4.967, 5.112, 11.319], [6.166, 6.139, 11.799], [10.448, 8.305, 8.876], [4.604, 1.04, 9.595], [8.062, 4.935, 10.489], [1.365, 6.654, 7.523], [8.922, 6.267, 7.954], [0.813, 2.058, 19.786], [2.343, 7.841, 9.785], [2.509, 8.99, 5.901], [4.3, 10.372, 12.485], [2.26, 10.498, 5.376], [1.749, 2.348, 12.486], [4.19, 7.248, 8.171], [8.236, 1.189, 9.078], [9.948, 6.637, 5.608], [6.011, 10.142, 7.542], [7.526, 5.428, 5.914], [3.871, 7.338, 9.762], [5.747, 3.474, 6.315], [5.704, 2.05, 13.185], [4.978, 2.168, 6.855], [8.696, 5.96, 15.325], [1.03, 8.947, 14.241], [4.911, 2.234, 8.498], [9.001, 5.64, 6.462], [5.294, 8.22, 13.472], [5.216, 6.1, 6.275], [1.629, 1.094, 7.799], [1.348, 8.909, 12.622], [0.963, 3.523, 7.962], [1.844, 1.307, 11.257], [7.77, 6.196, 11.468], [3.209, 9.586, 16.29], [2.581, 6.607, 16.082], [4.314, 8.766, 12.322], [3.992, 5.8, 10.235], [4.71, 8.28, 10.792], [3.15, 9.392, 17.915], [6.573, 4.87, 8.368], [2.074, 9.091, 7.453], [6.917, 10.226, 12.916], [5.782, 0.927, 10.706], [0.023, 8.068, 12.211], [9.256, 4.873, 17.534], [5.721, 0.705, 12.352], [6.244, 4.941, 6.761], [4.938, 7.596, 6.803], [1.471, 7.997, 8.449], [6.199, 8.6, 7.075], [1.042, 6.544, 5.924], [1.518, 5.007, 5.64], [0.704, 3.779, 6.36], [10.114, 8.924, 19.189], [6.743, 5.721, 18.176], [6.267, 5.898, 21.902], [9.767, 3.375, 21.712], [7.772, 3.754, 18.103], [8.017, 4.782, 22.194], [8.013, 8.661, 23.648], [4.252, -0.416, 20.05], [6.267, 3.373, 21.71], [8.142, 3.667, 20.015], [2.767, 5.897, 21.904], [1.151, 9.784, 20.085], [4.516, 4.783, 22.194], [1.015, -0.465, 22.18], [8.02, 6.222, 23.714], [8.746, -0.077, 19.739], [9.766, 0.654, 21.894], [9.968, 9.851, 17.36], [9.325, 7.189, 18.448], [0.525, 4.73, 13.801], [4.333, 7.252, 19.803], [4.514, 8.662, 23.652], [4.517, 6.222, 23.717], [7.638, 0.67, 15.772], [6.264, 8.626, 21.698], [4.515, 3.408, 23.663], [9.767, 5.9, 21.892], [4.514, 0.967, 23.709], [9.767, 8.628, 21.696], [6.267, 7.372, 23.285], [0.426, 5.689, 18.228], [4.716, -0.264, 16.2], [2.767, 8.623, 21.698], [7.823, 6.906, 17.013], [9.435, 2.006, 20.086], [1.058, 4.867, 20.01], [0.964, 6.522, 16.248], [1.015, 4.783, 22.193], [9.767, 7.37, 23.279], [1.017, 3.409, 23.665], [1.016, 0.966, 23.711], [4.166, 4.365, 19.764], [2.767, 7.372, 23.285], [2.766, 0.649, 21.893], [8.916, 2.066, 18.108], [7.978, 0.249, 17.702], [9.766, 2.116, 23.292], [6.266, 2.115, 23.29], [1.962, 0.087, 16.006], [4.555, 0.457, 18.342], [8.015, 3.408, 23.666], [2.818, 2.845, 15.26], [2.765, 3.373, 21.709], [3.148, 5.739, 14.858], [1.231, 7.477, 18.95], [4.515, -0.467, 22.178], [1.012, 6.221, 23.714], [6.266, 0.65, 21.896], [10.279, 10.196, 15.273], [2.326, 3.334, 19.589], [8.016, 0.966, 23.713], [1.822, 2.171, 16.665], [3.214, 1.92, 18.251], [8.143, 7.638, 10.86], [7.415, 8.844, 17.317], [1.015, 8.661, 23.651], [4.798, 5.831, 18.692], [8.016, -0.464, 22.179], [6.461, 4.724, 14.346], [8.507, 5.878, 12.897], [2.822, 8.535, 19.692], [2.766, 2.115, 23.288], [2.514, 4.084, 13.662], [8.524, 8.065, 8.761], [6.29, 3.225, 16.907], [6.734, 9.229, 15.129], [3.346, 6.101, 17.407], [6.661, 2.479, 15.012], [8.85, 8.724, 14.711], [0.107, 1.786, 15.605], [9.772, 0.536, 13.461], [10.332, 2.571, 13.704], [1.432, 10.305, 11.767], [10.324, 6.838, 14.205], [6.374, 0.92, 18.593], [1.49, 3.89, 17.717], [5.111, 6.289, 14.214], [8.502, 3.416, 14.228], [3.204, 1.235, 10.355], [6.294, 7.186, 15.736], [3.117, 8.098, 15.679], [8.818, 9.66, 12.144]]}, "run_times": ["melt and quench of 2 cells with the learned potential PET-MAD, 64 runs (164 atoms): 2,031 to 5,452 s each on 4 vCPUs (AMD EPYC, Intel Xeon).", "r²SCAN relaxation in VASP, 128 runs (164 atoms): 2,058 to 8,592 s each on 16 vCPUs (AMD EPYC, Intel Xeon).", "HSE06 single point in VASP, 4 runs (164 atoms): 1,301 to 2,022 s each on 16 vCPUs (AMD EPYC, Intel Xeon)."]}